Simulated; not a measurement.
{"formula": "Rb2LaBiTe4", "space_group": "P2/m", "property": "band gap", "method": {"name": "HSE06, without phonons or spin–orbit coupling, but for the values that name the coupling", "program": "dft", "known_error": "In our tests on 56 compounds of Tl, Pb or Bi, HSE06 without spin–orbit coupling missed the measured gap by 0.5 eV on average, and was usually too wide."}, "notes": ["The change that spin–orbit coupling makes to the gap is from HSE06 made self-consistent with it.", "In our tests on 16 gaps under 4 eV, HSE06 with the coupling was 0.2 eV narrower than measured on average, and it can be 1 eV narrower in an ionic crystal.", "Coordinates of k are in the reciprocal axes of the conventional cell."], "values": {"band_gap_eV": 2.1, "gap_type": "indirect", "valence_top_at": "Γ", "conduction_bottom_at": "zone-boundary point k = (0, 0, 0.5)", "least_direct_gap_eV": 2.22, "least_direct_gap_at": "zone-boundary point k = (0, 0, 0.5)", "band_gap_with_spin_orbit_eV": 1.4, "least_direct_gap_with_spin_orbit_eV": 1.55}, "structure": {"cell": {"a": 8.052, "b": 4.64, "c": 8.858, "beta": 107.61}, "sites": [["Rb", "1a", 0, 0, 0], ["Rb", "1e", 0.5, 0.5, 0], ["La", "1f", 0, 0.5, 0.5], ["Bi", "1g", 0.5, 0, 0.5], ["Te", "2m", 0.242, 0, 0.7092], ["Te", "2n", 0.2703, 0.5, 0.2935]], "relaxed_in": "r²SCAN+rVV10", "starting_structure": "a calculated one from the Alexandria database"}, "ground_state": {"method": "r²SCAN+rVV10", "program": "dft", "energy_above_hull_meV_per_atom": 11, "band_gap_eV": 1.78, "band_gap_with_spin_orbit_eV": 1.15, "magnetic_order": "none"}, "run_times": {"this_property": ["HSE06 single point with band energies, 2 runs (8 atoms): 14 s (12 k-points, bands at 2 k-points) and 26 s (45 k-points, bands at 10 k-points) on 16 vCPUs.", "HSE06+SOC single point with band energies (8 atoms, 12 k-points, bands at 2 k-points): 37 s on 16 vCPUs (AMD EPYC).", "Together these used 21 vCPU-minutes."]}}